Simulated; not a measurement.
{"material": "TiSb₂ on CdS(0001)", "family": "metallic compounds on III–V and II–VI semiconductors", "design": {"semiconductor": "CdS", "face": "(0001)", "contact": "TiSb2"}, "name": "TiSb₂ on CdS(0001)", "semiconductor": "CdS", "semiconductor_face": "(0001)", "contact": "TiSb2", "contact_structure": "relaxed from COD 8100156", "contact_space_group": "I4/mcm", "spin": "none, so any magnetic order is left out", "terminating_element": null, "segregated_element": null, "method": "Periodic cells of alternating semiconductor and contact, each with two interfaces and its own orientation of the contact, which takes the strain. The learned potential PET-MAD chose each cell's endings and arrangement. Our DFT code then relaxed all but the semiconductor's middle in r²SCAN (PAW, 480 eV). A barrier joins r²SCAN's Fermi level to the bulk's HSE06 band edges through the electrostatic potential in that middle, with spin–orbit coupling in the valence edge. It is the named face's, and the interface energy is the mean of that face's and the opposite one's. The interface energy is against the bulk semiconductor and the strained contact, whose strain energy is the learned potential's, at the chemical potentials given, which are in the middle of any range that is left free, and against the pure element for any added atoms. That with no reservoir has each cell at the potentials that favour it least, of those that the two crystals allow. A relaxation has settled once its forces are under 0.12 eV/Å and the next step promises under 0.03 eV, or once they are under 0.35 eV/Å and two steps have gained under 0.03 eV.", "check_against_measurements": {"summary": "This method failed its comparison with measurements on such contacts. Against 47 published barriers of cleanly laid contacts on III–V crystals, nearly all pure metals and two on an antimony-covered face, it was 0.30 eV off (root mean square), and 0.19 eV too low on average. The difference between two contacts on one crystal was 0.22 eV off, which is worse than the 0.17 eV of predicting none, though the difference between two semiconductors under one metal did beat that. These compounds, the ordered alloys and interface energies are unchecked. So these values are this method's, and aren't known to be a real contact's.", "properties": {}}, "notes": ["on this polar face the barrier is rough, as the potential's slope in the semiconductor's middle is followed in a straight line to the face", "every interface is clean and at 0 K; the search lets the outer 3 to 4 Å of each crystal mix, which for a reactive metal can take up most or all of the contact, as that may be only 11 Å thick", "the search is short and can miss the lowest arrangement, and the barriers have no image lowering or band bending", "the k-mesh is shifted to leave out the zone's centre, so states at a band's very edge aren't sampled; a negative barrier means that the Fermi level lies in the band, and its size is rough", "VASP supplied the band edges' small steps from the k-mesh to the true extrema, and the spin–orbit shift", "the search could add or remove outer atoms, so the element that meets the contact needn't be the one that usually ends this face", "the comparison with measurements above has no II–VI crystal; in a separate one, electron barriers on ZnS, ZnTe and CdTe were nearly 0.4 eV too low"], "caution": "Some of these results are doubtful; see the notes after them.", "electron_barrier_eV": -0.05, "hole_barrier_eV": 2.21, "hse06_band_gap_eV": 2.16, "interface_energy_J_per_m2": 0.16, "interface_energy_with_no_reservoir_J_per_m2": 1.0, "values_are": "means over the cells", "cells_without_a_result": 0, "barrier_standard_error_eV": 0.1, "barrier_standard_error_is": "from the 0.14 eV by which such a contact's cells usually scatter", "chemical_potentials_against_the_elements_eV": {"Cd": -0.81, "S": -0.81, "Ti": -0.63, "Sb": -0.32}, "cells": [{"contact_face": "(110)", "contact_strains_percent": [0.9, -4.9], "area_angstrom2": 105.4, "formula": "Cd49S58Sb47Ti33", "electron_barrier_eV": 0.02, "hole_barrier_eV": 2.14, "interface_energy_J_per_m2": -0.13, "rough_electron_barrier_at_the_opposite_face_eV": 0.14, "k_mesh": [4, 4, 1], "largest_force_eV_per_angstrom": 0.025, "relaxation_settled": true, "thickest_mixed_layer_angstrom": 0.8, "contact_atoms": 80, "contact_atoms_over_3.6_angstrom_from_the_semiconductors": 50, "structure_from_the_learned_potential": {"lattice_angstrom": [[-2.085, 10.835, 0.0], [-8.341, -7.223, 0.0], [3.433, 6.716, 41.114]], "species": ["Sb", "Sb", "Sb", "Sb", "Sb", "Sb", "Sb", "Sb", "Sb", "Sb", "Sb", "Sb", "Ti", "Ti", "Ti", "Ti", "Ti", "Ti", "Ti", "Ti", "Ti", "S", "S", "S", "S", "S", "S", "S", "Cd", "S", "Cd", "Cd", "Cd", "Cd", "Cd", "Cd", "S", "S", "S", "S", "S", "S", "S", "Cd", "Cd", "Cd", "Cd", "Cd", "Cd", "Cd", "S", "S", "S", "S", "S", "S", "S", "Cd", "Cd", "Cd", "Cd", "Cd", "Cd", "Cd", "S", "S", "S", "S", "S", "S", "S", "Cd", "Cd", "Cd", "Cd", "Cd", "Cd", "Cd", "S", "S", "S", "S", "S", "S", "S", "Cd", "Cd", "Cd", "Cd", "Cd", "Cd", "Cd", "S", "S", "S", "S", "S", "S", "S", "Cd", "Cd", "Cd", "Cd", "Cd", "Cd", "Cd", "S", "S", "S", "S", "S", "S", "S", "Cd", "Cd", "Cd", "Cd", "Cd", "Cd", "Cd", "S", "S", "S", "S", "S", "S", "S", "Ti", "Ti", "Ti", "Ti", "Ti", "Ti", "Ti", "Ti", "S", "Sb", "Sb", "Sb", "Sb", "Sb", "Sb", "Sb", "Sb", "Sb", "Sb", "Sb", "Sb", "Sb", "Sb", "Sb", "Ti", "Ti", "Ti", "Ti", "Ti", "Ti", "Ti", "Ti", "Sb", "Sb", "Sb", "Sb", "Sb", "Sb", "Sb", "Sb", "Sb", "Sb", "Sb", "Sb", "Sb", "Sb", "Sb", "Sb", "Ti", "Ti", "Ti", "Ti", "Ti", "Ti", "Ti", "Ti", "Sb", "Sb", "Sb", "Sb"], "cartesian_positions_angstrom": [[-7.544, -3.51, -16.526], [-7.196, 5.077, -16.43], [-2.009, 3.134, -16.422], [-4.344, 5.51, -16.41], [-8.299, 2.0, -16.359], [-6.165, -0.587, -16.359], [-3.258, 8.48, -16.323], [-3.28, 0.088, -16.316], [-5.122, 2.287, -14.93], [-8.309, -6.626, -14.932], [-9.536, -0.95, -14.903], [-4.366, -2.734, -14.458], [-9.866, 1.65, -14.141], [-6.487, -4.616, -14.114], [-7.276, 0.653, -14.082], [-7.102, -2.117, -14.072], [-2.095, -1.006, -14.005], [-7.529, 3.71, -13.992], [-3.152, 4.258, -13.923], [-2.438, 1.688, -13.869], [-3.911, 6.857, -13.842], [-5.46, 4.998, -13.361], [-8.795, -3.757, -13.219], [-8.186, 2.021, -12.362], [-3.074, 8.628, -12.328], [-6.467, -0.797, -12.218], [-3.811, 2.52, -12.063], [-8.477, 5.065, -12.066], [-3.805, -0.2, -11.801], [-2.717, 5.648, -11.878], [-0.592, 0.452, -11.631], [-5.435, -3.308, -11.512], [-8.902, -0.36, -11.296], [-6.187, 3.704, -11.242], [-1.63, 3.361, -10.977], [-4.875, 7.143, -10.979], [-4.162, -0.023, -9.133], [-0.052, 0.016, -9.082], [-6.264, -3.545, -9.014], [-8.364, 0.001, -8.883], [-6.263, 3.604, -8.809], [-2.007, 3.556, -8.595], [-4.184, 7.253, -8.604], [-6.203, -1.178, -8.069], [-8.451, 2.426, -8.071], [-4.176, 2.282, -8.053], [-2.116, -1.084, -8.04], [-8.172, -4.906, -8.013], [-6.362, 6.066, -8.004], [-2.069, 6.027, -8.001], [-8.341, -4.816, -5.5], [-2.085, 6.019, -5.5], [-6.256, -1.204, -5.5], [-8.341, 2.408, -5.5], [-2.085, -1.204, -5.5], [-4.17, 2.408, -5.5], [-6.256, 6.019, -5.5], [-6.256, -3.612, -4.666], [-8.341, 0.0, -4.666], [-4.17, 0.0, -4.666], [-6.256, 3.612, -4.666], [0.0, 0.0, -4.666], [-2.085, 3.612, -4.666], [-4.17, 7.223, -4.666], [-6.256, -3.612, -2.112], [-8.341, 0.0, -2.112], [-4.17, 0.0, -2.112], [-6.256, 3.612, -2.112], [0.0, 0.0, -2.112], [-2.085, 3.612, -2.112], [-4.17, 7.223, -2.112], [-8.341, -4.816, -1.277], [-2.085, 6.019, -1.277], [-6.256, -1.204, -1.277], [-8.341, 2.408, -1.277], [-2.085, -1.204, -1.277], [-4.17, 2.408, -1.277], [-6.256, 6.019, -1.277], [-8.341, -4.816, 1.277], [-2.085, 6.019, 1.277], [-6.256, -1.204, 1.277], [-8.341, 2.408, 1.277], [-2.085, -1.204, 1.277], [-4.17, 2.408, 1.277], [-6.256, 6.019, 1.277], [-6.256, -3.612, 2.112], [-8.341, 0.0, 2.112], [-4.17, 0.0, 2.112], [-6.256, 3.612, 2.112], [0.0, 0.0, 2.112], [-2.085, 3.612, 2.112], [-4.17, 7.223, 2.112], [-6.256, -3.612, 4.666], [-8.341, 0.0, 4.666], [-4.17, 0.0, 4.666], [-6.256, 3.612, 4.666], [0.0, 0.0, 4.666], [-2.085, 3.612, 4.666], [-4.17, 7.223, 4.666], [-8.341, -4.816, 5.5], [-2.085, 6.019, 5.5], [-6.256, -1.204, 5.5], [-8.341, 2.408, 5.5], [-2.085, -1.204, 5.5], [-4.17, 2.408, 5.5], [-6.256, 6.019, 5.5], [-4.22, 2.279, 8.042], [-6.161, -1.124, 8.044], [-8.49, 2.433, 8.05], [-2.137, 5.973, 8.064], [-1.908, -1.242, 8.07], [-8.38, -4.709, 8.098], [-6.185, 6.0, 8.119], [-8.347, -0.004, 8.639], [-6.218, -3.572, 8.694], [-6.305, 3.542, 8.675], [-2.224, 3.596, 8.862], [-4.003, -0.102, 8.923], [-8.343, -7.071, 9.085], [-4.109, 7.248, 9.069], [-6.847, 2.834, 11.148], [-8.448, -0.602, 11.151], [-5.733, -2.933, 11.199], [-2.947, -0.572, 11.294], [-3.212, 3.174, 11.328], [-8.165, -6.016, 11.553], [-3.979, 7.104, 11.628], [-2.251, 1.362, 12.427], [-3.845, -2.495, 12.645], [-7.557, 1.092, 12.69], [-1.901, 6.839, 12.732], [-6.747, -4.413, 12.776], [-8.393, 3.685, 12.762], [-7.043, -1.644, 12.756], [-5.097, 2.944, 12.769], [-9.843, 1.85, 12.998], [-6.19, 5.516, 13.425], [-4.957, 0.207, 13.454], [-0.892, 3.952, 13.535], [-6.974, 2.612, 15.031], [-5.87, -2.834, 15.033], [-8.16, -0.376, 15.058], [-1.692, 0.727, 15.144], [-7.223, -5.921, 15.16], [-2.82, -2.217, 15.172], [-3.858, 3.213, 15.161], [-2.856, 6.317, 15.224], [-1.827, 9.187, 16.673], [-6.012, 5.586, 16.453], [-0.778, 3.854, 16.483], [-4.926, 0.219, 16.493], [-3.938, 7.432, 17.558], [-8.071, 3.797, 17.513], [-2.849, 2.003, 17.481], [-7.019, -1.591, 17.452], [-2.357, -0.713, 17.531], [-6.508, -4.319, 17.467], [-3.388, 4.738, 17.477], [-7.54, 1.105, 17.492], [-4.449, -2.508, 18.437], [-0.254, 1.11, 18.437], [-5.462, 2.916, 18.41], [-1.29, 6.539, 18.434], [-4.572, 5.899, 19.909], [-8.716, 2.281, 19.928], [-3.517, 0.48, 19.898], [-7.685, -3.117, 19.875], [-3.25, 8.961, 19.942], [-7.432, 5.353, 19.893], [-2.211, 3.55, 19.881], [-6.383, -0.08, 19.895], [-1.292, 6.514, 21.398], [-5.485, 2.908, 21.337], [-0.252, 1.127, 21.368], [-4.424, -2.5, 21.412], [-3.411, 4.724, 22.272], [-7.536, 1.086, 22.326], [-2.316, -0.685, 22.318], [-6.527, -4.298, 22.303], [-3.892, 7.428, 22.331], [-8.063, 3.83, 22.32], [-2.881, 2.01, 22.274], [-7.041, -1.613, 22.312], [-6.014, 5.696, 23.255], [-1.776, 9.225, 23.273], [-4.935, 0.152, 23.243], [-0.817, 3.829, 23.258]]}, "structure_relaxed_in_r2scan": {"lattice_angstrom": [[-2.085, 10.835, 0.0], [-8.341, -7.223, 0.0], [3.441, 6.654, 41.138]], "species": ["Sb", "Sb", "Sb", "Sb", "Sb", "Sb", "Sb", "Sb", "Sb", "Sb", "Sb", "Sb", "Ti", "Ti", "Ti", "Ti", "Ti", "Ti", "Ti", "Ti", "Ti", "S", "S", "S", "S", "S", "S", "S", "Cd", "S", "Cd", "Cd", "Cd", "Cd", "Cd", "Cd", "S", "S", "S", "S", "S", "S", "S", "Cd", "Cd", "Cd", "Cd", "Cd", "Cd", "Cd", "S", "S", "S", "S", "S", "S", "S", "Cd", "Cd", "Cd", "Cd", "Cd", "Cd", "Cd", "S", "S", "S", "S", "S", "S", "S", "Cd", "Cd", "Cd", "Cd", "Cd", "Cd", "Cd", "S", "S", "S", "S", "S", "S", "S", "Cd", "Cd", "Cd", "Cd", "Cd", "Cd", "Cd", "S", "S", "S", "S", "S", "S", "S", "Cd", "Cd", "Cd", "Cd", "Cd", "Cd", "Cd", "S", "S", "S", "S", "S", "S", "S", "Cd", "Cd", "Cd", "Cd", "Cd", "Cd", "Cd", "S", "S", "S", "S", "S", "S", "S", "Ti", "Ti", "Ti", "Ti", "Ti", "Ti", "Ti", "Ti", "S", "Sb", "Sb", "Sb", "Sb", "Sb", "Sb", "Sb", "Sb", "Sb", "Sb", "Sb", "Sb", "Sb", "Sb", "Sb", "Ti", "Ti", "Ti", "Ti", "Ti", "Ti", "Ti", "Ti", "Sb", "Sb", "Sb", "Sb", "Sb", "Sb", "Sb", "Sb", "Sb", "Sb", "Sb", "Sb", "Sb", "Sb", "Sb", "Sb", "Ti", "Ti", "Ti", "Ti", "Ti", "Ti", "Ti", "Ti", "Sb", "Sb", "Sb", "Sb"], "cartesian_positions_angstrom": [[-7.522, -3.485, -16.519], [-7.206, 5.03, -16.437], [-2.005, 3.149, -16.415], [-4.348, 5.553, -16.434], [-8.338, 1.996, -16.41], [-6.168, -0.477, -16.424], [-3.182, 8.53, -16.367], [-3.272, 0.111, -16.391], [-5.15, 2.37, -14.95], [-8.336, -6.555, -14.925], [-9.518, -0.99, -14.914], [-4.316, -2.751, -14.714], [-9.844, 1.675, -14.167], [-6.474, -4.609, -14.06], [-7.259, 0.725, -14.097], [-7.025, -2.048, -14.11], [-2.13, -1.019, -14.042], [-7.615, 3.667, -14.009], [-3.221, 4.297, -13.96], [-2.501, 1.676, -13.921], [-3.872, 6.891, -13.92], [-5.536, 5.067, -13.324], [-8.634, -3.645, -13.198], [-8.246, 2.02, -12.354], [-3.041, 8.657, -12.375], [-6.394, -0.646, -12.285], [-3.865, 2.534, -12.094], [-8.485, 5.053, -12.007], [-3.756, -0.225, -11.765], [-2.715, 5.636, -11.898], [-0.629, 0.508, -11.617], [-5.502, -3.216, -11.576], [-8.847, -0.451, -11.38], [-6.197, 3.705, -11.246], [-1.662, 3.254, -11.05], [-4.922, 7.29, -11.076], [-4.159, -0.01, -9.083], [-0.045, -0.006, -9.04], [-6.27, -3.555, -9.006], [-8.357, -0.028, -8.918], [-6.257, 3.607, -8.794], [-1.996, 3.558, -8.642], [-4.184, 7.245, -8.669], [-6.203, -1.193, -8.081], [-8.438, 2.394, -8.097], [-4.156, 2.306, -8.064], [-2.112, -1.108, -8.047], [-8.182, -4.91, -8.028], [-6.349, 6.08, -8.026], [-2.073, 6.024, -8.028], [-8.341, -4.816, -5.5], [-2.085, 6.019, -5.5], [-6.256, -1.204, -5.5], [-8.341, 2.408, -5.5], [-2.085, -1.204, -5.5], [-4.17, 2.408, -5.5], [-6.256, 6.019, -5.5], [-6.256, -3.612, -4.666], [-8.341, 0.0, -4.666], [-4.17, 0.0, -4.666], [-6.256, 3.612, -4.666], [0.0, 0.0, -4.666], [-2.085, 3.612, -4.666], [-4.17, 7.223, -4.666], [-6.256, -3.612, -2.112], [-8.341, 0.0, -2.112], [-4.17, 0.0, -2.112], [-6.256, 3.612, -2.112], [0.0, 0.0, -2.112], [-2.085, 3.612, -2.112], [-4.17, 7.223, -2.112], [-8.341, -4.816, -1.277], [-2.085, 6.019, -1.277], [-6.256, -1.204, -1.277], [-8.341, 2.408, -1.277], [-2.085, -1.204, -1.277], [-4.17, 2.408, -1.277], [-6.256, 6.019, -1.277], [-8.341, -4.816, 1.277], [-2.085, 6.019, 1.277], [-6.256, -1.204, 1.277], [-8.341, 2.408, 1.277], [-2.085, -1.204, 1.277], [-4.17, 2.408, 1.277], [-6.256, 6.019, 1.277], [-6.256, -3.612, 2.112], [-8.341, 0.0, 2.112], [-4.17, 0.0, 2.112], [-6.256, 3.612, 2.112], [0.0, 0.0, 2.112], [-2.085, 3.612, 2.112], [-4.17, 7.223, 2.112], [-6.256, -3.612, 4.666], [-8.341, 0.0, 4.666], [-4.17, 0.0, 4.666], [-6.256, 3.612, 4.666], [0.0, 0.0, 4.666], [-2.085, 3.612, 4.666], [-4.17, 7.223, 4.666], [-8.341, -4.816, 5.5], [-2.085, 6.019, 5.5], [-6.256, -1.204, 5.5], [-8.341, 2.408, 5.5], [-2.085, -1.204, 5.5], [-4.17, 2.408, 5.5], [-6.256, 6.019, 5.5], [-4.264, 2.31, 8.024], [-6.151, -1.184, 8.056], [-8.544, 2.429, 8.022], [-2.139, 5.995, 8.044], [-1.98, -1.241, 8.027], [-8.462, -4.672, 8.076], [-6.228, 5.994, 8.125], [-8.322, -0.006, 8.643], [-6.272, -3.639, 8.854], [-6.37, 3.537, 8.73], [-2.286, 3.632, 8.932], [-4.029, -0.047, 8.961], [-8.44, -7.06, 9.074], [-4.128, 7.243, 9.028], [-6.826, 2.593, 11.116], [-8.339, -0.608, 11.155], [-5.473, -2.724, 11.279], [-2.571, -0.106, 11.202], [-3.402, 3.464, 11.31], [-7.237, -5.887, 11.152], [-3.829, 7.335, 11.576], [-2.72, 1.787, 12.728], [-3.458, -2.03, 12.342], [-7.591, 1.042, 12.807], [-1.702, 6.934, 12.781], [-6.482, -4.37, 12.77], [-8.173, 3.705, 12.775], [-6.989, -1.622, 12.839], [-5.224, 2.966, 12.793], [-9.78, 1.979, 13.187], [-6.023, 5.549, 13.524], [-4.95, 0.208, 13.544], [-0.745, 3.804, 13.487], [-6.91, 2.608, 15.122], [-5.845, -2.849, 15.16], [-8.176, -0.416, 15.138], [-1.645, 0.698, 15.162], [-7.145, -5.872, 15.134], [-2.959, -2.248, 15.144], [-3.836, 3.136, 15.152], [-2.834, 6.233, 15.174], [-1.823, 9.188, 16.593], [-5.986, 5.574, 16.507], [-0.756, 3.771, 16.472], [-4.928, 0.184, 16.513], [-3.903, 7.406, 17.519], [-8.052, 3.784, 17.522], [-2.835, 1.967, 17.521], [-7.025, -1.627, 17.506], [-2.341, -0.733, 17.526], [-6.496, -4.347, 17.517], [-3.352, 4.692, 17.49], [-7.538, 1.086, 17.525], [-4.427, -2.533, 18.462], [-0.237, 1.059, 18.446], [-5.448, 2.881, 18.44], [-1.289, 6.516, 18.439], [-4.56, 5.881, 19.921], [-8.715, 2.26, 19.924], [-3.509, 0.457, 19.928], [-7.679, -3.147, 19.928], [-3.238, 8.919, 19.94], [-7.41, 5.307, 19.923], [-2.193, 3.504, 19.92], [-6.364, -0.105, 19.92], [-1.282, 6.489, 21.372], [-5.467, 2.886, 21.36], [-0.245, 1.091, 21.375], [-4.414, -2.533, 21.393], [-3.394, 4.695, 22.291], [-7.526, 1.067, 22.322], [-2.318, -0.721, 22.31], [-6.514, -4.333, 22.324], [-3.893, 7.397, 22.323], [-8.062, 3.791, 22.336], [-2.858, 1.978, 22.32], [-7.028, -1.634, 22.327], [-5.997, 5.64, 23.294], [-1.778, 9.191, 23.265], [-4.917, 0.13, 23.279], [-0.794, 3.798, 23.342]]}}, {"contact_face": "(112)", "contact_strains_percent": [0.9, -0.7], "area_angstrom2": 105.4, "formula": "Cd49S56Sb42Ti26", "electron_barrier_eV": -0.11, "hole_barrier_eV": 2.28, "interface_energy_J_per_m2": 0.45, "rough_electron_barrier_at_the_opposite_face_eV": 0.31, "k_mesh": [4, 4, 1], "largest_force_eV_per_angstrom": 0.055, "relaxation_settled": true, "thickest_mixed_layer_angstrom": 0.4, "contact_atoms": 68, "contact_atoms_over_3.6_angstrom_from_the_semiconductors": 47, "structure_from_the_learned_potential": {"lattice_angstrom": [[-2.085, 10.835, 0.0], [-8.341, -7.223, 0.0], [2.195, 5.024, 40.039]], "species": ["Sb", "Sb", "Sb", "Ti", "Ti", "Ti", "Sb", "Ti", "Sb", "Sb", "Sb", "Sb", "Sb", "Sb", "Ti", "Ti", "Sb", "Ti", "Sb", "Ti", "Sb", "Cd", "Ti", "S", "S", "S", "S", "S", "S", "Cd", "S", "Cd", "Cd", "Cd", "Cd", "Cd", "S", "S", "S", "S", "S", "S", "S", "Cd", "Cd", "Cd", "Cd", "Cd", "Cd", "Cd", "S", "S", "S", "S", "S", "S", "S", "Cd", "Cd", "Cd", "Cd", "Cd", "Cd", "Cd", "S", "S", "S", "S", "S", "S", "S", "Cd", "Cd", "Cd", "Cd", "Cd", "Cd", "Cd", "S", "S", "S", "S", "S", "S", "S", "Cd", "Cd", "Cd", "Cd", "Cd", "Cd", "Cd", "S", "S", "S", "S", "S", "S", "S", "Cd", "Cd", "Cd", "Cd", "Cd", "Cd", "Cd", "S", "S", "S", "S", "S", "Cd", "Cd", "Cd", "S", "Cd", "Cd", "Cd", "Cd", "S", "S", "S", "S", "Ti", "S", "S", "S", "Ti", "S", "Ti", "Sb", "Ti", "Ti", "Sb", "Sb", "Sb", "Sb", "Sb", "Ti", "Sb", "Ti", "Sb", "Ti", "Ti", "Sb", "Sb", "Sb", "Sb", "Sb", "Ti", "Ti", "Sb", "Sb", "Ti", "Ti", "Sb", "Sb", "Sb", "Sb", "Sb", "Sb", "Ti", "Ti", "Sb", "Sb", "Ti", "Ti", "Sb", "Sb", "Sb", "Sb", "Sb", "Sb"], "cartesian_positions_angstrom": [[-6.873, -5.054, -17.449], [-2.731, -1.445, -17.452], [-4.611, 0.734, -17.403], [-6.281, 6.839, -17.542], [-3.134, 3.212, -17.516], [-2.1, 10.504, -17.491], [-8.771, -2.867, -17.355], [-7.298, -0.377, -17.358], [-5.849, 4.051, -16.632], [-1.645, 7.672, -16.414], [-5.612, -2.228, -15.676], [-1.68, 1.429, -15.539], [-4.676, 7.058, -15.204], [-2.759, 4.778, -15.14], [-3.252, 9.56, -15.034], [-7.327, 5.888, -14.986], [-8.978, 3.452, -15.016], [-4.287, 2.381, -14.913], [-7.046, 1.148, -14.914], [-8.42, -1.374, -14.631], [-7.932, -4.157, -14.356], [-4.456, -0.33, -13.824], [-9.547, 1.199, -13.37], [-3.504, 9.274, -12.653], [-6.592, -1.407, -12.572], [-6.502, 5.94, -12.55], [-4.196, 2.516, -12.537], [-1.665, 6.204, -12.495], [-8.42, -4.824, -11.913], [-4.313, 7.053, -11.639], [-8.33, 2.286, -11.7], [-6.184, 3.644, -11.435], [-2.232, 3.629, -11.406], [-6.23, -3.565, -11.295], [-0.084, -0.001, -11.137], [-7.964, -0.18, -10.934], [-4.16, -0.006, -9.157], [-4.186, 7.224, -9.1], [-2.153, 3.663, -8.895], [-6.188, 3.624, -8.905], [-6.217, -3.591, -8.81], [-0.062, 0.015, -8.674], [-8.312, -0.032, -8.544], [-8.299, 2.479, -8.048], [-2.261, -1.188, -8.055], [-4.166, 2.242, -8.058], [-8.374, -4.725, -8.044], [-6.202, 6.01, -8.042], [-2.189, 6.046, -8.03], [-6.036, -1.15, -8.006], [-8.341, -4.816, -5.5], [-2.085, 6.019, -5.5], [-6.256, -1.204, -5.5], [-8.341, 2.408, -5.5], [-2.085, -1.204, -5.5], [-4.17, 2.408, -5.5], [-6.256, 6.019, -5.5], [-6.256, -3.612, -4.666], [-8.341, 0.0, -4.666], [-4.17, 0.0, -4.666], [-6.256, 3.612, -4.666], [0.0, 0.0, -4.666], [-2.085, 3.612, -4.666], [-4.17, 7.223, -4.666], [-6.256, -3.612, -2.112], [-8.341, 0.0, -2.112], [-4.17, 0.0, -2.112], [-6.256, 3.612, -2.112], [0.0, 0.0, -2.112], [-2.085, 3.612, -2.112], [-4.17, 7.223, -2.112], [-8.341, -4.816, -1.277], [-2.085, 6.019, -1.277], [-6.256, -1.204, -1.277], [-8.341, 2.408, -1.277], [-2.085, -1.204, -1.277], [-4.17, 2.408, -1.277], [-6.256, 6.019, -1.277], [-8.341, -4.816, 1.277], [-2.085, 6.019, 1.277], [-6.256, -1.204, 1.277], [-8.341, 2.408, 1.277], [-2.085, -1.204, 1.277], [-4.17, 2.408, 1.277], [-6.256, 6.019, 1.277], [-6.256, -3.612, 2.112], [-8.341, 0.0, 2.112], [-4.17, 0.0, 2.112], [-6.256, 3.612, 2.112], [0.0, 0.0, 2.112], [-2.085, 3.612, 2.112], [-4.17, 7.223, 2.112], [-6.256, -3.612, 4.666], [-8.341, 0.0, 4.666], [-4.17, 0.0, 4.666], [-6.256, 3.612, 4.666], [0.0, 0.0, 4.666], [-2.085, 3.612, 4.666], [-4.17, 7.223, 4.666], [-8.341, -4.816, 5.5], [-2.085, 6.019, 5.5], [-6.256, -1.204, 5.5], [-8.341, 2.408, 5.5], [-2.085, -1.204, 5.5], [-4.17, 2.408, 5.5], [-6.256, 6.019, 5.5], [-6.306, 6.08, 7.993], [-8.346, 2.435, 8.025], [-2.132, 5.882, 8.057], [-2.07, -1.162, 8.094], [-4.107, 2.401, 8.165], [-8.401, -0.002, 8.627], [-4.164, 7.22, 8.758], [-6.222, 3.632, 8.76], [-6.216, -1.148, 8.046], [-10.417, 3.479, 9.027], [-6.131, -3.47, 8.997], [-4.143, 0.003, 9.062], [-2.209, 3.677, 9.394], [-8.267, -4.816, 9.49], [-6.934, 4.477, 11.088], [-8.642, -0.328, 11.132], [-4.558, 7.052, 11.265], [-6.491, -0.632, 11.973], [-10.0, 3.205, 11.589], [-4.182, -0.299, 11.623], [-3.007, 3.98, 11.811], [-7.05, -5.423, 11.721], [-6.242, -2.954, 11.613], [-4.938, 5.049, 12.512], [-6.409, 2.421, 12.796], [-3.896, -2.548, 12.608], [-8.983, 1.335, 12.746], [-3.351, 9.244, 13.58], [-7.314, 5.948, 13.726], [-3.182, 3.159, 14.34], [-7.439, -0.415, 14.496], [-8.33, -5.585, 14.585], [-6.804, -3.119, 15.184], [-4.276, 6.616, 14.965], [-2.635, 0.437, 15.141], [-8.564, 3.026, 15.084], [-5.81, 4.028, 15.156], [-1.656, 7.72, 15.286], [-4.205, -2.002, 15.287], [-1.264, 4.847, 15.716], [-5.405, 1.243, 15.786], [-7.396, 5.85, 16.924], [-3.202, 9.51, 16.868], [-8.028, -4.169, 17.547], [-3.837, -0.541, 17.633], [-4.265, 4.135, 17.572], [-8.474, 0.522, 17.706], [-6.976, 3.038, 17.586], [-2.828, 6.653, 17.625], [-6.585, -1.666, 17.689], [-2.365, 1.957, 17.541], [-5.536, 7.452, 18.431], [-9.694, 3.863, 18.4], [-5.412, 1.257, 19.362], [-1.233, 4.86, 19.322], [-8.116, 2.068, 20.116], [-3.961, 5.651, 20.144], [-2.285, -0.46, 20.066], [-6.474, -4.095, 20.11], [-4.991, -1.565, 20.11], [-0.827, 2.072, 20.077], [-6.649, 4.564, 20.121], [-2.483, 8.18, 20.086], [-3.567, 2.857, 20.872], [-7.719, -0.762, 20.865], [-5.515, 7.464, 21.884], [-9.683, 3.852, 21.941]]}, "structure_relaxed_in_r2scan": {"lattice_angstrom": [[-2.085, 10.835, 0.0], [-8.341, -7.223, 0.0], [2.298, 5.083, 40.084]], "species": ["Sb", "Sb", "Sb", "Ti", "Ti", "Ti", "Sb", "Ti", "Sb", "Sb", "Sb", "Sb", "Sb", "Sb", "Ti", "Ti", "Sb", "Ti", "Sb", "Ti", "Sb", "Cd", "Ti", "S", "S", "S", "S", "S", "S", "Cd", "S", "Cd", "Cd", "Cd", "Cd", "Cd", "S", "S", "S", "S", "S", "S", "S", "Cd", "Cd", "Cd", "Cd", "Cd", "Cd", "Cd", "S", "S", "S", "S", "S", "S", "S", "Cd", "Cd", "Cd", "Cd", "Cd", "Cd", "Cd", "S", "S", "S", "S", "S", "S", "S", "Cd", "Cd", "Cd", "Cd", "Cd", "Cd", "Cd", "S", "S", "S", "S", "S", "S", "S", "Cd", "Cd", "Cd", "Cd", "Cd", "Cd", "Cd", "S", "S", "S", "S", "S", "S", "S", "Cd", "Cd", "Cd", "Cd", "Cd", "Cd", "Cd", "S", "S", "S", "S", "S", "Cd", "Cd", "Cd", "S", "Cd", "Cd", "Cd", "Cd", "S", "S", "S", "S", "Ti", "S", "S", "S", "Ti", "S", "Ti", "Sb", "Ti", "Ti", "Sb", "Sb", "Sb", "Sb", "Sb", "Ti", "Sb", "Ti", "Sb", "Ti", "Ti", "Sb", "Sb", "Sb", "Sb", "Sb", "Ti", "Ti", "Sb", "Sb", "Ti", "Ti", "Sb", "Sb", "Sb", "Sb", "Sb", "Sb", "Ti", "Ti", "Sb", "Sb", "Ti", "Ti", "Sb", "Sb", "Sb", "Sb", "Sb", "Sb"], "cartesian_positions_angstrom": [[-6.93, -5.042, -17.446], [-2.803, -1.441, -17.448], [-4.685, 0.743, -17.394], [-6.326, 6.853, -17.549], [-3.168, 3.232, -17.511], [-2.177, 10.513, -17.491], [-8.828, -2.85, -17.386], [-7.339, -0.376, -17.352], [-5.876, 4.096, -16.622], [-1.684, 7.702, -16.401], [-5.663, -2.176, -15.732], [-1.732, 1.444, -15.553], [-4.721, 7.09, -15.199], [-2.83, 4.791, -15.133], [-3.284, 9.597, -15.03], [-7.339, 5.957, -15.016], [-9.022, 3.496, -15.021], [-4.321, 2.435, -14.928], [-7.047, 1.14, -14.898], [-8.445, -1.332, -14.666], [-7.977, -4.136, -14.371], [-4.367, -0.321, -13.801], [-9.607, 1.206, -13.427], [-3.554, 9.318, -12.636], [-6.559, -1.419, -12.584], [-6.463, 5.915, -12.513], [-4.157, 2.443, -12.518], [-1.699, 6.218, -12.474], [-8.401, -4.812, -11.894], [-4.256, 7.015, -11.684], [-8.326, 2.276, -11.749], [-6.156, 3.595, -11.487], [-2.218, 3.656, -11.447], [-6.194, -3.57, -11.305], [-0.049, 0.002, -11.168], [-7.97, -0.181, -10.986], [-4.153, -0.009, -9.126], [-4.176, 7.225, -9.101], [-2.146, 3.66, -8.902], [-6.186, 3.61, -8.923], [-6.205, -3.601, -8.798], [-0.046, 0.008, -8.682], [-8.304, -0.038, -8.57], [-8.289, 2.463, -8.063], [-2.232, -1.203, -8.074], [-4.158, 2.258, -8.071], [-8.372, -4.732, -8.063], [-6.181, 5.999, -8.059], [-2.178, 6.044, -8.043], [-6.049, -1.163, -8.018], [-8.341, -4.816, -5.5], [-2.085, 6.019, -5.5], [-6.256, -1.204, -5.5], [-8.341, 2.408, -5.5], [-2.085, -1.204, -5.5], [-4.17, 2.408, -5.5], [-6.256, 6.019, -5.5], [-6.256, -3.612, -4.666], [-8.341, 0.0, -4.666], [-4.17, 0.0, -4.666], [-6.256, 3.612, -4.666], [0.0, 0.0, -4.666], [-2.085, 3.612, -4.666], [-4.17, 7.223, -4.666], [-6.256, -3.612, -2.112], [-8.341, 0.0, -2.112], [-4.17, 0.0, -2.112], [-6.256, 3.612, -2.112], [0.0, 0.0, -2.112], [-2.085, 3.612, -2.112], [-4.17, 7.223, -2.112], [-8.341, -4.816, -1.277], [-2.085, 6.019, -1.277], [-6.256, -1.204, -1.277], [-8.341, 2.408, -1.277], [-2.085, -1.204, -1.277], [-4.17, 2.408, -1.277], [-6.256, 6.019, -1.277], [-8.341, -4.816, 1.277], [-2.085, 6.019, 1.277], [-6.256, -1.204, 1.277], [-8.341, 2.408, 1.277], [-2.085, -1.204, 1.277], [-4.17, 2.408, 1.277], [-6.256, 6.019, 1.277], [-6.256, -3.612, 2.112], [-8.341, 0.0, 2.112], [-4.17, 0.0, 2.112], [-6.256, 3.612, 2.112], [0.0, 0.0, 2.112], [-2.085, 3.612, 2.112], [-4.17, 7.223, 2.112], [-6.256, -3.612, 4.666], [-8.341, 0.0, 4.666], [-4.17, 0.0, 4.666], [-6.256, 3.612, 4.666], [0.0, 0.0, 4.666], [-2.085, 3.612, 4.666], [-4.17, 7.223, 4.666], [-8.341, -4.816, 5.5], [-2.085, 6.019, 5.5], [-6.256, -1.204, 5.5], [-8.341, 2.408, 5.5], [-2.085, -1.204, 5.5], [-4.17, 2.408, 5.5], [-6.256, 6.019, 5.5], [-6.338, 6.078, 7.981], [-8.388, 2.421, 8.002], [-2.166, 5.939, 8.05], [-2.06, -1.19, 8.083], [-4.108, 2.324, 8.091], [-8.444, 0.014, 8.736], [-4.21, 7.216, 8.821], [-6.209, 3.584, 8.518], [-6.286, -1.136, 8.031], [-10.429, 3.644, 8.934], [-6.329, -3.531, 8.827], [-4.163, -0.075, 8.998], [-2.228, 3.667, 9.285], [-8.484, -4.748, 8.188], [-6.498, 4.171, 10.976], [-8.736, -0.205, 11.256], [-4.522, 7.01, 11.326], [-6.552, -0.642, 11.995], [-9.866, 3.562, 11.463], [-4.225, -0.514, 11.527], [-2.96, 3.925, 11.77], [-6.332, -5.463, 11.422], [-6.373, -3.061, 11.427], [-4.85, 5.021, 12.568], [-6.289, 2.152, 12.9], [-3.964, -2.674, 12.607], [-9.034, 1.604, 12.768], [-3.475, 9.335, 13.629], [-7.38, 5.816, 13.783], [-3.225, 3.109, 14.422], [-7.509, -0.451, 14.541], [-8.402, -5.617, 15.19], [-6.868, -3.225, 15.278], [-4.322, 6.601, 14.994], [-2.673, 0.414, 15.262], [-8.62, 2.994, 15.264], [-5.838, 3.99, 15.222], [-1.737, 7.721, 15.292], [-4.225, -2.035, 15.329], [-1.3, 4.859, 15.749], [-5.436, 1.219, 15.906], [-7.365, 5.869, 17.013], [-3.211, 9.506, 16.966], [-8.009, -4.128, 17.712], [-3.847, -0.547, 17.743], [-4.28, 4.164, 17.641], [-8.485, 0.535, 17.731], [-6.983, 3.039, 17.698], [-2.815, 6.66, 17.701], [-6.576, -1.644, 17.744], [-2.384, 1.987, 17.666], [-5.522, 7.482, 18.527], [-9.687, 3.884, 18.494], [-5.384, 1.289, 19.422], [-1.218, 4.912, 19.401], [-8.1, 2.093, 20.172], [-3.936, 5.698, 20.204], [-2.257, -0.432, 20.148], [-6.434, -4.046, 20.19], [-4.964, -1.514, 20.176], [-0.791, 2.108, 20.16], [-6.622, 4.597, 20.193], [-2.471, 8.203, 20.168], [-3.523, 2.909, 20.905], [-7.693, -0.712, 20.9], [-5.49, 7.514, 22.033], [-9.606, 3.914, 21.948]]}}], "notes_on_the_results": {"notes": ["in cells 1 and 2 the two interfaces together are rich in the semiconductor's anions, as the search could choose among a face's endings and add atoms; a real contact with fewer to draw on could have another barrier", "at electron barriers under 0.18 eV the Fermi level is inside r²SCAN's own conduction band, whose electrons may hold the barrier up", "a negative interface energy may mean that the two crystals gain by reacting, or may come from where a free chemical potential was put in its range. The barrier is that of the arrangements found, and another search could give a different one", "the search could add or remove atoms at the chemical potentials given, as if from a reservoir, and the interface energy includes what that gained; had the two crystals been their only source, with pure elements left over, the same cells would give 1.00 J/m², or less if those elements reacted in turn", "the calculated gap is 0.2 to 0.4 eV narrower than the measured one"]}, "run_times": ["structure search with the learned potential PET-MAD, 2 runs (173 to 187 atoms): 958 to 970 s each on 16 vCPUs (AMD EPYC).", "r²SCAN relaxation in our DFT code, 2 runs (173 to 187 atoms): 608 to 790 s each on 16 vCPUs (AMD EPYC).", "r²SCAN single point in our DFT code (187 atoms): 671 s on 60 vCPUs (AMD EPYC).", "r²SCAN single point in our DFT code (173 atoms): 192 s on 60 vCPUs (AMD EPYC)."]}